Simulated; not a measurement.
{"formula": "Ni3O2(BO3)", "space_group": "P2/m", "property": "magnetic moments under pressure", "method": {"name": "r²SCAN+U (U = 2.4 eV on Ni), from cells of slightly less and more volume with the shape and atoms relaxed, at 0 K", "program": "dft", "known_error": "In our tests of r²SCAN on three strongly magnetic metals, the net moment's fall with pressure was within 12% of the measured one in two of them, but three times too small in YFe₂, and in 29 crystals whose d ln m/d ln V was 1 or more, another meta-GGA found no magnetic order in half, and typically differed by a factor of two in the rest."}, "notes": ["The remaining notes are on the crystal's structure and ground state.", "r²SCAN+U can choose the wrong magnetic order, or give one to a crystal that really has none."], "caution": "The crystal's structure or ground state is in some doubt; see the notes after the results.", "values": {"log_moment_slope_with_log_volume": 0.31, "hydrostatic_bulk_modulus_GPa": 191}, "structure": {"cell": {"a": 5.309, "b": 2.953, "c": 10.512, "beta": 95.16}, "sites": [["Ni", "1a", 0, 0, 0], ["Ni", "1c", 0, 0, 0.5], ["Ni", "1d", 0.5, 0, 0], ["Ni", "1h", 0.5, 0.5, 0.5], ["Ni", "2n", 0.2099, 0.5, 0.7766], ["B", "2m", 0.2962, 0, 0.2623], ["O", "2m", 0.0596, 0, 0.1973], ["O", "2m", 0.3154, 0, 0.3936], ["O", "2m", 0.4881, 0, 0.801], ["O", "2n", 0.1766, 0.5, 0.5881], ["O", "2n", 0.2448, 0.5, 0.97]], "relaxed_in": "r²SCAN+U (U = 2.4 eV on Ni)", "starting_structure": "a guess, made by putting other elements into another crystal's structure, and relaxing or resizing it with learned potentials"}, "ground_state": {"method": "r²SCAN+U", "program": "dft", "energy_above_hull_meV_per_atom": 0, "magnetic_order": "ferromagnetic", "kind_of_order_is_decided_in_this_method": false}, "notes_on_the_results": {"notes": ["With 2% less and more volume (steps of 0.02 in ln V), and the shape and atoms relaxed, in the same magnetic order, the pressure changes by +3.99 and −3.64 GPa, which is a bulk modulus of 191 GPa. Each 1% of volume changes a by 0.24%, b by 0.45% and c by 0.31%, and the angles too.", "The integral of the spin density's size, which is 0.59 μB per atom, changes by −0.61% when squeezed and by +0.64% when stretched, so d ln m/d ln V is 0.31. The net moment doesn't change.", "The remaining notes are on the crystal's structure and ground state.", "The magnetic order is undecided, since the lowest states are too close to rank with confidence.", "The crystal comes out as a metal with its U, which suits insulators: a U favours moments, and an order of charges or orbitals that would open a gap can be missed."]}, "run_times": {"this_property": ["r²SCAN+U relaxation in a fixed cell, 7 runs (18 atoms, 560 k-points, spin-polarised): from 49 s (1 step) to 3.0 min (5 steps) on 16 vCPUs (Intel Xeon), summing to 15 min."]}}